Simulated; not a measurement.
{"formula": "Na2InAsTe4", "space_group": "P2/m", "property": "refractive index and optical absorption", "method": {"name": "r²SCAN+rVV10 by independent particles, moved to HSE06's gap, without excitons, local fields, phonons or spin–orbit coupling", "program": "dft", "known_error": "In our tests on 54 crystals with direct gaps over 1.2 eV, it missed the refractive index measured below the gap by 3% on average, while Abbe numbers were about a quarter too high, and absorption near the edge was often only half the measured."}, "notes": ["If p, d or f levels of Te form a band edge, spin–orbit coupling mixes them, which can brighten a weak or forbidden transition, though not one that parity forbids, and can shrink the spread between polarisations.", "Coordinates of k are in the reciprocal axes of the conventional cell.", "The remaining notes are on the crystal's structure and ground state.", "With spin–orbit coupling a gap in r²SCAN+rVV10 is usually too narrow, so it needn't be nearer the real one than the gap without."], "caution": "Some of these results are doubtful; see the notes after them.", "structure": {"cell": {"a": 7.261, "b": 4.236, "c": 7.904, "beta": 108.09}, "sites": [["Na", "1a", 0, 0, 0], ["Na", "1e", 0.5, 0.5, 0], ["In", "1f", 0, 0.5, 0.5], ["As", "1g", 0.5, 0, 0.5], ["Te", "2m", 0.2458, 0, 0.7224], ["Te", "2n", 0.2666, 0.5, 0.2807]], "relaxed_in": "r²SCAN+rVV10", "starting_structure": "a calculated one from the Alexandria database"}, "values": {"refractive_index_at_long_wavelengths": 3.65, "electronic_permittivity": 13.4, "refractive_index_at_589_nm": 4.76, "refractive_index_at_589_nm_by_polarisation": {"nearly perpendicular to the ab plane": 4.21, "along b": 5.19, "at 4° from a": 5.01}, "birefringence_at_long_wavelengths": 0.572, "birefringence_at_589_nm": 0.985, "abbe_number": null, "onset_of_direct_absorption_at_1_per_μm_eV": 1.49, "onset_above_band_gap_eV": 0.97, "onset_of_direct_absorption_at_10_per_μm_eV": 1.8, "direct_absorption_at_589_nm_per_μm": 37, "efficiency_of_an_ideal_solar_cell_0.5_μm_thick_by_direct_absorption_percent": 7.4}, "ground_state": {"method": "r²SCAN+rVV10", "program": "dft", "energy_above_hull_meV_per_atom": 44, "magnetic_order": "none"}, "notes_on_the_results": {"notes": ["Every transition is moved up by 0.26 eV, which makes the least direct gap 0.85 eV, as in HSE06. The band gap in HSE06 is 0.52 eV, and without phonons nothing is absorbed between the two.", "The transition across r²SCAN+rVV10's least direct gap, at the zone-boundary point k = (0.5, 0.5, −0.5), is forbidden or nearly so: its Kane energy 2|p|²/m is under 0.01 eV. The first transition at that point whose mean Kane energy is 1 eV or more lies 1.70 eV higher.", "Direct absorption that is under 1 per μm, but can still matter in a thick piece, begins at the least direct gap of 0.85 eV.", "Some polarisation reaches 1 per μm at 1.46 eV, and at 1.85 eV all of them do, a spread of 0.39 eV. The first polarisation lies along a and the last perpendicular to the ab plane, 88° apart.", "Up to 8 eV, the mean ε₂, smoothed by 0.1 eV, has peaks of 16 at 2.2 eV and 24 at 3.2 eV.", "Light of 589 nm lies above the direct gap, so the index there is the real part of a complex one, which we haven't tested and which can change fast with the wavelength. The mean index doesn't rise from 656 nm to 486, where it is 5.09 and 4.49, so it has no Abbe number.", "Sunlight (AM1.5G) offers 66.3 mA/cm² above the band gap of 0.52 eV, of which a film 500 nm thick on a mirror, with no reflection at its front, absorbs 33.3 by direct transitions. With only the radiative loss of a perfect absorber with that gap, a film's efficiency would be 7.4%. With so indirect a gap a real film also absorbs with a phonon's help, as silicon does, and could be far more efficient.", "Spin–orbit coupling, which is left out, narrows the least direct gap by 0.13 eV, and may move the onsets by as much.", "The onsets share the error of HSE06's gap. In our tests on 27 semiconductors to which it gave under 1 eV, HSE06 missed the measured gap by 0.2 eV on average.", "The remaining notes are on the crystal's structure and ground state.", "In r²SCAN+rVV10, a gap as narrow as this crystal's is often half the real one, or less."]}, "run_times": {"this_property": ["HSE06 single point with band energies, 2 runs (8 atoms, 72 k-points): 30 s (bands at 6 k-points) and 37 s (bands at 5 k-points) on 16 vCPUs (Intel Xeon).", "r²SCAN+rVV10 single point with independent-particle optics (8 atoms, 140 k-points, 70-point k-mesh for the optics, 97 bands, k·p interpolation between the k-points): 1.7 min on 4 vCPUs (Intel Xeon).", "r²SCAN+rVV10 single point with independent-particle optics (8 atoms, 140 k-points, 1 k-point for the optics, 14 empty bands): 53 s on 4 vCPUs (Intel Xeon).", "Together these used 28 vCPU-minutes."]}}